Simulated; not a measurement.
{"formula": "Hf2ON2", "space_group": "I4/mmm", "property": "Seebeck coefficient against doping and temperature", "of": {"carriers": "holes"}, "method": {"name": "Boltzmann equation at a constant relaxation time, on r²SCAN's bands with spin–orbit coupling", "program": "The DFT code and BoltzTraP2 26.3.1"}, "notes": ["BoltzTraP2 interpolated the bands from 607 k-points that symmetry leaves distinct, and misses further points near the edges by about 1 meV.", "Each mass is that of one parabolic band with as many holes and the same conductivity or Seebeck coefficient.", "While one sign of carrier conducts, the coefficient depends on how the relaxation time changes with energy, and not on its length. The second set of values has scattering in proportion to the density of states, which in doped crystals missed measurements by more, nearly always falling short, and sometimes had the wrong sign.", "Doping only moves the Fermi level in the static crystal's bands, which is crude at 10²¹ per cm³. Phonon drag and polarons are left out, and whether the crystal can be so doped or so heated isn't calculated.", "The remaining notes are on the crystal's structure and ground state.", "The gap in r²SCAN is typically 20 to 30% too narrow, by our tests."], "caution": "Some of these results are doubtful; see the notes after them.", "structure": {"cell": {"a": 3.991, "c": 10.852}, "sites": [["Hf", "4e", 0, 0, 0.179], ["O", "2a", 0, 0, 0], ["N", "4d", 0, 0.5, 0.25]], "relaxed_in": "r²SCAN", "starting_structure": "a calculated one from the Open Quantum Materials Database"}, "values": {"net_doping_per_cm3": [1e+18, 1e+19, 1e+20, 1e+21], "seebeck_coefficient_microvolt_per_K": {"300 K": [681, 482, 284, 95], "600 K": [742, 543, 345, 150], "900 K": [777, 578, 380, 183]}, "seebeck_coefficient_with_scattering_by_density_of_states_microvolt_per_K": {"300 K": [670, 472, 275, 89], "600 K": [730, 532, 334, 137], "900 K": [763, 564, 366, 168]}, "seebeck_coefficient_by_axis_microvolt_per_K": {"a": {"300 K": [681, 482, 284, 95], "600 K": [742, 543, 345, 149], "900 K": [776, 578, 380, 183]}, "c": {"300 K": [715, 517, 321, 141], "600 K": [824, 626, 428, 236], "900 K": [871, 673, 474, 273]}}, "conductivity_over_relaxation_time_1e18_per_ohm_m_s": {"300 K": [0.043, 0.43, 4.3, 42], "600 K": [0.042, 0.41, 4.1, 40], "900 K": [0.039, 0.39, 3.9, 38]}, "conductivity_over_relaxation_time_by_axis_1e18_per_ohm_m_s": {"a": {"300 K": [0.065, 0.65, 6.5, 63], "600 K": [0.062, 0.62, 6.2, 60], "900 K": [0.059, 0.59, 5.9, 57]}, "c": {"300 K": [0.00023, 0.0023, 0.024, 0.31], "600 K": [0.00036, 0.0036, 0.036, 0.45], "900 K": [0.00052, 0.0052, 0.053, 0.63]}}, "fermi_level_below_the_valence_band_top_eV": {"300 K": [-0.15, -0.09, -0.03, 0.07], "600 K": [-0.34, -0.22, -0.1, 0.05], "900 K": [-0.55, -0.37, -0.18, 0.02]}, "conductivity_mass_in_electron_masses": {"300 K": [0.65, 0.65, 0.65, 0.67], "600 K": [0.68, 0.68, 0.68, 0.7], "900 K": [0.71, 0.71, 0.72, 0.74]}, "seebeck_mass_in_electron_masses": {"300 K": [4.3, 4.3, 4.2, 3.4], "600 K": [3.4, 3.4, 3.4, 3.0], "900 K": [3.0, 3.0, 3.0, 2.8]}, "highest_power_factor_over_relaxation_time_1e10_W_per_m_K2_s": {"300 K": 48, "600 K": 91, "900 K": 130}, "doping_at_that_power_factor_per_cm3": {"300 K": 4e+20, "600 K": 8e+20, "900 K": 1e+21}, "seebeck_coefficient_at_that_power_factor_microvolt_per_K": {"300 K": 167, "600 K": 168, "900 K": 183}, "gap_of_these_bands_eV": 2.35}, "ground_state": {"method": "r²SCAN", "program": "dft", "energy_above_hull_meV_per_atom": 46, "magnetic_order": "none"}, "notes_on_the_results": {"notes": ["The bands have a gap of 2.35 eV, against a gap of 2.35 eV without spin–orbit coupling.", "Within 0.3 eV of their top, the valence bands have maxima at a point near k = (0.24, 0.24, 1) (2 valleys), at a point near k = (0.24, 0.24, 1) (2 valleys) and at Γ (one valley, 0.24 eV lower). Here k is in the reciprocal axes of the conventional cell. Valleys with a barrier of under 15 meV between them count as one.", "The values without an axis are for grains of all orientations side by side. It can conduct under 5% as well along c as it does at best, so the coefficient there is of little use.", "The highest power factor is sought among the dopings of 10¹⁷ to 10²¹ per cm³ that give the coefficient the carriers' own sign, and leave the Fermi level within 0.5 eV of the gap. At 900 K it is still rising at one of those limits.", "The remaining notes are on the crystal's structure and ground state.", "The crystal's relaxation began in space group C2/m with 5 atoms in the primitive cell, and ended within 0.03 Å of the higher symmetry of space group I4/mmm.", "The crystal lies 46 meV per atom above another structure of this formula, one from the Materials Project in space group P1."], "on_the_method": {"known_error": "In our only tests with gaps over 1 eV in r²SCAN, on three oxides and TiCoSb, whose gaps reach 2.2 eV, it fell short of all 14 measured coefficients, typically by a third."}}, "run_times": {"this_property": ["r²SCAN+SOC single point with band energies, 3 runs (5 atoms, 128 k-points): from 8 s (bands at 102 k-points) to 17 s (bands at 291 k-points) on 16 vCPUs (AMD EPYC), summing to 40 s.", "BoltzTraP2, band interpolation and Boltzmann transport (5 atoms, 4 bands, 607 irreducible k-points): 6 s on 4 vCPUs (AMD EPYC).", "BoltzTraP2, band interpolation and search for valleys (5 atoms, 4 bands, 607 irreducible k-points): 5 s on 4 vCPUs (Intel Xeon).", "Together these used 11 vCPU-minutes."]}}